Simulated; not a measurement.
{"formula": "MnS6F2", "space_group": "C2/m", "property": "relaxed structure and formation energy", "method": {"name": "r²SCAN+rVV10", "program": "dft", "known_error": "On layered crystals in our tests, it missed measured formation enthalpies by 0.08 eV per atom and volumes by 1.9% on average. Its competing phases and elements may have used any of our builds. Put on one zero, their energies agreed within 0.13 meV per atom in nine of ten, but about one magnetic run in fifty ended in another state."}, "notes": ["A learned potential took the relaxation's first steps, and DFT finished it. No distortion of lower symmetry was looked for, except any that an order of spins or orbitals brings, so the crystal may be unstable against one.", "The hull is built from a list of measured and predicted phases of these elements, in the same method. Most of those were relaxed by a learned potential and then loosely by DFT, which in a few left the potential's cell as it was.", "In our tests the cohesive energies of 22 transition metals missed by 0.4 eV per atom on average, and a compound carries its elements' errors in proportion.", "A label such as S1 counts that element's sites, in the structure's order.", "Our list of phases has no other structure of this formula, so none was compared.", "Its gap is called direct or indirect in the zone of the magnetic cell, which is twice as large as the crystal's primitive cell and folds its bands.", "Without a U, the gap in r²SCAN+rVV10 of a compound with moments on an open d shell can be several times too narrow.", "r²SCAN+rVV10 can choose the wrong magnetic order, or give one to a crystal that really has none."], "structure": {"cell": {"a": 8.962, "b": 10.478, "c": 3.545, "beta": 89.74}, "sites": [["Mn", "2a", 0, 0, 0], ["S", "4i", 0.2938, 0, 0.8662], ["S", "8j", 0.1039, 0.3435, 0.8789], ["F", "4h", 0, 0.1163, 0.5]], "relaxed_in": "r²SCAN+rVV10", "before_relaxation": {"source": "a calculated one from the Alexandria database", "space_group": "C2/m", "cell": {"a": 9.145, "b": 11.303, "c": 3.596, "beta": 91.17}, "sites": [["Mn", "2a", 0, 0, 0], ["S", "4i", 0.2981, 0, 0.8574], ["S", "8j", 0.1025, 0.3539, 0.887], ["F", "4h", 0, 0.1112, 0.5]]}}, "values": {"formation_energy_eV_per_atom": -0.776, "energy_above_hull_meV_per_atom": 194, "cohesive_energy_eV_per_atom": 3.41, "band_gap_eV": 1.63, "gap_is_direct": false, "least_direct_gap_eV": 1.84, "density_g_per_cm3": 2.85, "volume_Å3_per_atom": 18.49, "magnetic_order": "antiferromagnetic", "kind_of_order_is_decided_in_this_method": true, "net_moment_μB_per_formula_unit": 0.0, "dimensions_of_bonding": 2, "is_polar": false, "nearest_neighbours_Å": {"S–S": 2.05, "Mn–F": 2.15}, "neighbours": {"Mn": "4 F at 2.15 Å and 2 S at 2.67 Å [MnF₄S₂ octahedron, angles 69 to 111°]", "S1": "2 S at 2.09 Å (104° apart) and 1 Mn at 2.67 Å", "S2": "2 S at 2.05 and 2.09 Å (103° apart)", "F": "2 Mn at 2.15 Å (111° apart)"}, "shortest_distances_of_other_pairs_Å": {"Mn–Mn": 3.54}, "lowest_mixture_of_other_formulas": [{"formula": "S", "share_of_atoms": 0.667}, {"formula": "MnF2", "space_group": "Pbcn", "share_of_atoms": 0.333, "formation_energy_eV_per_atom": -2.91, "structure_is_from": "the Materials Project"}], "energy_above_that_mixture_meV_per_atom": 194}, "notes_on_the_results": {"notes": ["Through its 2 S and 4 F, Mn shares edges with 2 Mn.", "The strongest bonds, judged by their lengths, form layers, and the shortest contact between those is S–F at 2.89 Å.", "The formation energy is relative to antiferromagnetic δ-Mn (lower in r²SCAN+rVV10 than its usual form), orthorhombic S₈ and F₂ molecules.", "The MnF₂ in the mixture lies 3 meV per atom below its usual form, which is in space group P4_2/mnm (COD 9007535)."]}, "run_times": {"relaxation_and_ground_state": ["The learned potential PET-OMat, first guess at the structure, which DFT may not use (9 atoms): 12 s on 4 vCPUs (AMD EPYC).", "r²SCAN+rVV10 single point, 9 runs (spin-polarised): from 8 s (9 atoms, 40 k-points, light settings) to 11 s (9 atoms, 48 k-points, light settings) on 4 vCPUs (AMD EPYC), summing to 88 s.", "r²SCAN+rVV10 single point, 9 runs (spin-polarised, light settings): from 6 s (18 atoms, 24 k-points) to 10 s (18 atoms, 96 k-points) on 16 vCPUs (AMD EPYC), summing to 74 s.", "r²SCAN+rVV10 relaxation, 4 runs (spin-polarised): from 14 s (9 atoms, 48 k-points, 11 steps) to 25 s (18 atoms, 144 k-points, 6 steps) on 16 vCPUs (AMD EPYC), summing to 68 s.", "r²SCAN+rVV10 single point with band energies, 3 runs (18 atoms, 144 k-points, spin-polarised): from 15 s (bands at 30 k-points) to 27 s (bands at 77 k-points) on 16 vCPUs (AMD EPYC), summing to 63 s.", "Together these used 61 vCPU-minutes."]}}